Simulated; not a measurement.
{"formula": "MgZnO2", "space_group": "P3m1", "property": "Bader charges", "method": {"name": "r²SCAN, with Bader's analysis of the density", "program": "our DFT code", "known_error": "In our tests on over 100 crystals, our DFT code's and VASP's mean charges of an element differed by 0.01 e in the median, and by about 0.3 e at most, in perchlorates, where our DFT code's match a calculation with all the electrons."}, "notes": ["Sites are numbered by element in the order of the structure's list, and are given only where an element's atoms differ by 0.05 e or more.", "A Bader charge is not an oxidation state: in a salt it's usually smaller, and in an alloy it also counts how the atoms share the space.", "Our own script averages the atoms' charges, and gives any maximum of the density on a bond between two like atoms of a non-metal or metalloid to those atoms.", "The remaining notes are on the crystal's structure and ground state.", "The gap of an oxide of Zn, Cd, In or tetravalent Sn in r²SCAN is often half the real one."], "values": {"mean_charges_e": {"Mg": 1.73, "Zn": 1.26, "O": -1.5}, "charges_of_unlike_sites_e": {"O1": -1.39, "O2": -1.6}, "mean_basin_volumes_Å3": {"Mg": 5.0, "Zn": 10.6, "O": 15.8}}, "structure": {"cell": {"a": 3.261, "c": 5.128}, "sites": [["Mg", "1a", 0, 0, 0], ["Zn", "1b", "1/3", "2/3", 0.4939], ["O", "1a", 0, 0, 0.6131], ["O", "1b", "1/3", "2/3", 0.1078]], "relaxed_in": "r²SCAN", "starting_structure": "a calculated one from the Materials Project"}, "ground_state": {"method": "r²SCAN", "program": "our DFT code", "energy_above_hull_meV_per_atom": 53, "magnetic_order": "none"}, "run_times": {"this_property": ["Our DFT code, r²SCAN single point with Bader charges (4 atoms, 972 k-points): 7 s on 4 vCPUs (AMD EPYC)."]}}